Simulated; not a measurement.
{"material": "amorphous Y₁O₁.₀₉N₀.₂₇ on 4H-SiC", "family": "amorphous insulators on GaN and silicon carbide", "design": {"channel": "4H-SiC", "host": "Y", "guest": null, "share": 0.3, "nitrogen": 0.2}, "what": "one cell of amorphous Y₁O₁.₀₉N₀.₂₇", "formula": "Y41N11O45", "method": "Quenched from the melt with the learned potential PET-MAD, which also gave the vibrations, and relaxed with its cell in r²SCAN (our DFT code). The gap with vibrations is from one snapshot, so its difference from the gap at rest is noisy. A gap is at Γ. It passes over one filled level for every 20 anions, and up to as many empty ones that are spread over fewer than ten atoms. The optical permittivity is from r²SCAN in VASP.", "check_against_measurements": {"summary": "Barriers for holes were compared with 18 photoemission values from three groups, mostly of simple oxides on GaN. A change of insulator within one group's values was 0.63 eV off, against 1.03 eV for predicting no change, but among the metal oxides alone it was hardly better than predicting no change. Barriers for electrons failed the same check (1.6 eV off, no better than no change), and oxynitrides, the interface's own dipole and the other properties are unchecked.", "properties": {"barrier for holes": {"bar": "missed, with an error in a change of 0.63 eV, where 0.5 was allowed and predicting no change gives 1.03", "least_change_taken_as_resolved": "0.65 eV"}}, "failed": {"barrier for electrons": "an error in a change of 1.63 eV, against a bar of 0.50 and 1.60 for predicting no change"}}, "known_limit": "Against 12 measured cases on GaN and SiC, ten of this method's conduction edges were within about 0.8 eV, as often high as low. MgO's was about 3 eV too low, and that of an oxide of Al and Ti 1.5 eV too high. So a change in the barrier for electrons between insulators was no better than predicting none.", "caveats": ["By our own rule, a cell is partly crystallised if its cations' strongest Bragg peak is over half a perfect crystal's. Glassy ones have 0.15 to 0.4 of it, and some lie between.", "The hybrid's gaps of these glasses can miss those of real films by about 2 eV either way. Silica's is 9.9 eV against a measured 8.9 (Afanas'ev and Stesmans, 2000), and MgO's barriers on GaN are 2.3 eV for holes and 0.1 for electrons, against a measured 1.2 and 2.8 (Supardan and colleagues, 2019)."], "quench_ps": 13.8, "partly_crystallised": false, "density_g_cm3": 4.895, "optical_permittivity_zz": 4.258, "gap_ev": {"r2scan": 2.889, "hse06": 3.649, "dielectric_dependent_pbe0": 4.258, "dielectric_dependent_pbe0_with_vibrations": 4.149}, "cations": {"Y": {"anions_around": 5.805, "median_bond_angstrom": 2.308}}, "largest_force_left_ev_angstrom": 0.027, "structure_from_learned_potential": {"lattice_angstrom": [[11.605, 0.0, 0.0], [0.0, 11.605, 0.0], [0.0, 0.0, 11.605]], "sites_fractional": [["O", 0.4065, 0.746, 0.2315], ["Y", 0.5187, 0.9559, 0.8422], ["Y", 0.3522, 0.7793, 0.5808], ["Y", 0.6148, 0.6874, 0.6861], ["O", 0.4126, 0.5612, 0.0107], ["O", 0.0176, 0.91, 0.8904], ["O", 0.0559, 0.2068, 0.6756], ["Y", 0.0936, 0.1568, 0.2936], ["O", 0.199, 0.5563, 0.1985], ["Y", 0.6385, 0.2163, 0.4846], ["N", 0.7336, 0.7239, 0.8385], ["Y", 0.1659, 0.3104, 0.5662], ["Y", 0.3358, 0.9013, 0.3058], ["O", 0.7582, 0.7452, 0.3355], ["O", 0.1834, 0.7044, 0.9606], ["O", 0.7108, 0.453, 0.1758], ["O", 0.4153, 0.4465, 0.2814], ["Y", 0.9138, 0.1033, 0.0584], ["N", 0.3885, 0.2378, 0.0555], ["O", 0.5375, 0.3671, 0.5434], ["O", 0.9484, 0.4771, 0.1929], ["Y", 0.3157, 0.4178, 0.1098], ["O", 0.7532, 0.0489, 0.4367], ["Y", 0.6145, 0.937, 0.5268], ["O", 0.714, 0.9773, 0.8517], ["Y", 0.6343, 0.4045, 0.7214], ["Y", 0.9198, 0.1357, 0.5332], ["N", 0.006, 0.2862, 0.4287], ["O", 0.7476, 0.3571, 0.408], ["Y", 0.5923, 0.4376, 0.3249], ["O", 0.5011, 0.7899, 0.9364], ["O", 0.452, 0.6378, 0.4972], ["Y", 0.7938, 0.3593, 0.986], ["N", 0.2526, 0.6545, 0.6938], ["Y", 0.071, 0.5518, 0.0509], ["Y", 0.0726, 0.8497, 0.0621], ["Y", 0.8507, 0.9178, 0.3209], ["O", 0.7771, 0.2538, 0.625], ["N", 0.2062, 0.9372, 0.667], ["Y", 0.6956, 0.8624, 0.0191], ["O", 0.9793, 0.2294, 0.1706], ["O", 0.8347, 0.9415, 0.1301], ["Y", 0.8758, 0.4092, 0.5441], ["Y", 0.7639, 0.1436, 0.7828], ["Y", 0.361, 0.7439, 0.054], ["Y", 0.3644, 0.2512, 0.3289], ["Y", 0.0607, 0.3388, 0.8411], ["O", 0.5729, 0.092, 0.6183], ["N", 0.2353, 0.7862, 0.4221], ["Y", 0.3689, 0.0611, 0.6114], ["O", 0.9616, 0.8018, 0.4097], ["O", 0.2651, 0.9009, 0.097], ["O", 0.4349, 0.9459, 0.4645], ["O", 0.7164, 0.481, 0.8769], ["O", 0.0741, 0.0289, 0.132], ["Y", 0.5929, 0.6066, 0.9474], ["Y", 0.5741, 0.18, 0.0726], ["Y", 0.086, 0.0538, 0.7749], ["N", 0.1982, 0.4246, 0.9514], ["O", 0.0182, 0.449, 0.681], ["O", 0.2819, 0.0857, 0.2683], ["O", 0.5549, 0.2463, 0.3079], ["O", 0.2058, 0.3097, 0.2453], ["Y", 0.865, 0.5803, 0.7888], ["Y", 0.1394, 0.781, 0.784], ["Y", 0.1061, 0.589, 0.5828], ["Y", 0.333, 0.2534, 0.8687], ["O", 0.0085, 0.0269, 0.4075], ["N", 0.4996, 0.536, 0.758], ["O", 0.6808, 0.6931, 0.0886], ["O", 0.1707, 0.1629, 0.9072], ["N", 0.2249, 0.4778, 0.472], ["O", 0.6484, 0.2546, 0.8883], ["O", 0.9639, 0.7058, 0.1009], ["O", 0.738, 0.8164, 0.5972], ["O", 0.5063, 0.856, 0.675], ["Y", 0.3937, 0.4838, 0.5901], ["Y", 0.8468, 0.8586, 0.7555], ["Y", 0.3097, 0.5438, 0.8432], ["Y", 0.8452, 0.6906, 0.5002], ["N", 0.7547, 0.5421, 0.6312], ["O", 0.2817, 0.372, 0.7195], ["O", 0.3955, 0.0912, 0.7978], ["O", 0.9043, 0.0305, 0.6907], ["N", 0.9825, 0.7279, 0.6777], ["O", 0.3027, 0.1972, 0.5022], ["Y", 0.0912, 0.4487, 0.3249], ["Y", 0.8453, 0.326, 0.2512], ["O", 0.9455, 0.4653, 0.9279], ["Y", 0.2538, 0.0875, 0.0781], ["Y", 0.0933, 0.8824, 0.5031], ["Y", 0.3233, 0.6156, 0.3413], ["Y", 0.8167, 0.6299, 0.1934], ["O", 0.9021, 0.216, 0.8971], ["O", 0.9635, 0.5479, 0.4479], ["O", 0.7595, 0.2154, 0.113], ["O", 0.5601, 0.0041, 0.0323]]}, "structure_after_r2scan": {"lattice_angstrom": [[11.352, -0.096, -0.339], [-0.096, 11.761, -0.14], [-0.339, -0.14, 11.496]], "sites_fractional": [["O", 0.3943, 0.7487, 0.236], ["Y", 0.5378, 0.9616, 0.8585], ["Y", 0.3483, 0.7835, 0.5804], ["Y", 0.6057, 0.6981, 0.6971], ["O", 0.4227, 0.5649, 0.0233], ["O", 0.028, 0.8989, 0.8757], ["O", 0.0652, 0.2022, 0.6692], ["Y", 0.0753, 0.1394, 0.2868], ["O", 0.2021, 0.5377, 0.1951], ["Y", 0.6303, 0.215, 0.4826], ["N", 0.7452, 0.7295, 0.844], ["Y", 0.1653, 0.3099, 0.5614], ["Y", 0.3191, 0.8996, 0.3097], ["O", 0.6994, 0.8461, 0.372], ["O", 0.2011, 0.6862, 0.9434], ["O", 0.7297, 0.5956, 0.3477], ["O", 0.432, 0.4446, 0.2957], ["Y", 0.8652, 0.0881, 0.0426], ["N", 0.3995, 0.2334, 0.0639], ["O", 0.5275, 0.3708, 0.5455], ["O", 0.9214, 0.4432, 0.1647], ["Y", 0.3328, 0.4144, 0.1148], ["O", 0.7536, 0.0714, 0.4439], ["Y", 0.621, 0.9363, 0.509], ["O", 0.7421, 0.99, 0.8689], ["Y", 0.6374, 0.4099, 0.7175], ["Y", 0.9209, 0.1408, 0.5306], ["N", 0.9966, 0.2851, 0.4088], ["O", 0.72, 0.3551, 0.3908], ["Y", 0.5906, 0.4988, 0.4085], ["O", 0.5169, 0.7872, 0.9476], ["O", 0.4632, 0.6308, 0.5022], ["Y", 0.8136, 0.3597, 0.9675], ["N", 0.2577, 0.6475, 0.6837], ["Y", 0.089, 0.5521, 0.0324], ["Y", 0.0561, 0.8644, 0.0616], ["Y", 0.8369, 0.9477, 0.3098], ["O", 0.7886, 0.2675, 0.6131], ["N", 0.2086, 0.9263, 0.6611], ["Y", 0.7132, 0.8309, 0.0181], ["O", 0.881, 0.1259, 0.2304], ["O", 0.8659, 0.9119, 0.1124], ["Y", 0.8667, 0.4237, 0.5229], ["Y", 0.7564, 0.1444, 0.7581], ["Y", 0.366, 0.7504, 0.0537], ["Y", 0.3568, 0.2507, 0.34], ["Y", 0.0744, 0.3322, 0.8281], ["O", 0.5877, 0.0955, 0.6254], ["N", 0.2216, 0.7715, 0.4194], ["Y", 0.3782, 0.0559, 0.6169], ["O", 0.9307, 0.7893, 0.364], ["O", 0.2548, 0.9067, 0.0912], ["O", 0.4248, 0.9383, 0.471], ["O", 0.732, 0.4923, 0.8741], ["O", 0.0571, 0.062, 0.0986], ["Y", 0.5997, 0.5969, 0.9529], ["Y", 0.5671, 0.1601, 0.1319], ["Y", 0.0927, 0.049, 0.7687], ["N", 0.2153, 0.4169, 0.9507], ["O", 0.0203, 0.448, 0.6562], ["O", 0.2638, 0.0785, 0.2736], ["O", 0.5278, 0.1748, 0.317], ["O", 0.1931, 0.2903, 0.2279], ["Y", 0.8683, 0.5857, 0.7768], ["Y", 0.1468, 0.777, 0.7747], ["Y", 0.1018, 0.5891, 0.5606], ["Y", 0.3553, 0.254, 0.871], ["O", 0.0122, 0.0175, 0.4155], ["N", 0.5016, 0.5386, 0.7696], ["O", 0.7187, 0.6669, 0.0973], ["O", 0.1886, 0.1656, 0.8935], ["N", 0.2232, 0.4689, 0.4621], ["O", 0.6648, 0.2737, 0.8444], ["O", 0.9985, 0.6969, 0.1045], ["O", 0.7261, 0.8182, 0.6097], ["O", 0.5017, 0.8629, 0.6897], ["Y", 0.3824, 0.4878, 0.6003], ["Y", 0.8537, 0.8644, 0.7564], ["Y", 0.3134, 0.5451, 0.848], ["Y", 0.8094, 0.7082, 0.4822], ["N", 0.7441, 0.5486, 0.6163], ["O", 0.28, 0.3701, 0.7213], ["O", 0.4143, 0.0904, 0.8059], ["O", 0.9055, 0.0296, 0.6821], ["N", 0.9841, 0.7354, 0.6509], ["O", 0.3045, 0.1944, 0.5103], ["Y", 0.0888, 0.4335, 0.3089], ["Y", 0.8333, 0.3025, 0.2601], ["O", 0.9648, 0.4669, 0.9016], ["Y", 0.2447, 0.1011, 0.0776], ["Y", 0.0717, 0.8604, 0.4965], ["Y", 0.3208, 0.6128, 0.3384], ["Y", 0.8648, 0.6313, 0.2221], ["O", 0.9103, 0.2131, 0.8977], ["O", 0.9644, 0.5475, 0.4129], ["O", 0.736, 0.2479, 0.0964], ["O", 0.6017, 0.9991, 0.052]]}, "run_times": ["r²SCAN and HSE06 on the channel's crystal in our DFT code (8 atoms): 8 s on 16 vCPUs (Intel Xeon).", "melt, quench and vibrations of the glass with PET-MAD, 6 runs (97 atoms): 2,168 to 2,797 s each on 4 vCPUs (AMD EPYC).", "r²SCAN relaxation of the glass in our DFT code, 6 runs (97 atoms): 116 to 589 s each on 16 vCPUs (AMD EPYC, Intel Xeon).", "levels of the glass in our DFT code, once with HSE06 and twice with dielectric-dependent PBE0, 6 runs (97 atoms): 223 to 347 s each on 16 vCPUs (AMD EPYC).", "melt and quench of the insulator on the channel with PET-MAD, 10 runs (271 atoms): 733 to 3,732 s each on 16 vCPUs (AMD EPYC, Intel Xeon).", "r²SCAN relaxation of the stack in our DFT code, 10 runs (367 atoms): 246 to 896 s each on 16 vCPUs (Intel Xeon)."]}